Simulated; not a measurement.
{"formula": "BaSr3Zn", "space_group": "C2/m", "property": "Bader charges", "method": {"name": "r²SCAN, with Bader's analysis of the density", "program": "our DFT code", "known_error": "In our tests on over 100 crystals, our DFT code's and VASP's mean charges of an element differed by 0.01 e in the median, and by about 0.3 e at most, in perchlorates, where our DFT code's match a calculation with all the electrons."}, "notes": ["A Bader charge is not an oxidation state: in a salt it's usually smaller, and in an alloy it also counts how the atoms share the space.", "Our own script averages the atoms' charges, and gives any maximum of the density on a bond between two like atoms of a non-metal or metalloid to those atoms.", "Electrons between the atoms, as in an electride, count as an atom's unless the density has a maximum there.", "The remaining notes are on the crystal's structure and ground state.", "r²SCAN can give a metal moments that are too large, or that the real one lacks, and can choose the wrong order."], "structure": {"cell": {"a": 13.582, "b": 10.259, "c": 9.105, "beta": 128.2}, "sites": [["Ba", "4i", 0.0724, 0, 0.2637], ["Sr", "4i", 0.4709, 0, 0.7061], ["Sr", "8j", 0.2208, 0.205, 0.7651], ["Zn", "4i", 0.2344, 0, 0.0746]], "relaxed_in": "r²SCAN", "starting_structure": "a calculated one from the Alexandria database"}, "values": {"mean_charges_e": {"Ba": 0.65, "Sr": 0.67, "Zn": -2.39}, "mean_basin_volumes_Å3": {"Ba": 47.2, "Sr": 43.3, "Zn": 65.9}, "electrons_outside_the_atoms_per_formula_unit": 0.26}, "ground_state": {"method": "r²SCAN", "program": "our DFT code", "energy_above_hull_meV_per_atom": 46, "magnetic_order": "ferromagnetic"}, "notes_on_the_results": {"notes": ["The density has maxima away from the nuclei, whose 0.26 electrons per formula unit belong to no atom.", "The basins leave out 2% of the cell, where the density is under 0.001 electrons per bohr³ or belongs to no atom."]}, "run_times": {"this_property": ["Our DFT code, r²SCAN single point with Bader charges, 2 runs (10 atoms, 192 k-points, spin-polarised): 3.1 to 5.5 min each on 16 vCPUs (AMD EPYC)."]}}